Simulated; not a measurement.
{"formula": "LaAc(AsO4)2", "space_group": "I-4m2", "property": "effective masses", "method": {"name": "r²SCAN without spin–orbit coupling or phonons, as the bare bands' conductivity masses, averaged over each edge's carriers at 300 K", "program": "The DFT code and BoltzTraP2 26.3.1", "known_error": "In our tests against HSE06 with spin–orbit coupling, r²SCAN's mean masses were 8% off for the electrons of 12 semiconductors and 13% off for the holes of nine, which were mostly too light."}, "notes": ["A carrier's mass is the harmonic mean over directions.", "The distance to the next band is the least at one k-point, among the states within 0.1 eV of the edge.", "Spin–orbit coupling on its heavy atoms can change the masses markedly.", "Coordinates of k are in the reciprocal axes of the conventional cell.", "The remaining notes are on the crystal's structure and ground state.", "The gap in r²SCAN is typically 20 to 30% too narrow, by our tests."], "structure": {"cell": {"a": 7.493, "c": 6.647}, "sites": [["La", "2a", 0, 0, 0], ["Ac", "2c", 0, 0.5, 0.25], ["As", "2b", 0, 0, 0.5], ["As", "2d", 0, 0.5, 0.75], ["O", "8i", 0.1731, 0, 0.6631], ["O", "8i", 0.3222, 0, 0.0921]], "relaxed_in": "r²SCAN", "starting_structure": "a calculated one from the Alexandria database"}, "values": {"electron_mass_mₑ": 0.53, "electron_masses_by_direction_mₑ": {"in the ab plane": 0.55, "along c": 0.49}, "electron_density_of_states_mass_mₑ": 0.52, "effective_density_of_conduction_states_at_300_K_per_cm3": 9.3e+18, "conduction_bottom_at": "Γ", "distance_to_the_next_conduction_band_eV": 0.91, "hole_mass_mₑ": 2.2, "hole_masses_by_direction_mₑ": {"in the ab plane": 1.7, "along c": 5.1}, "hole_density_of_states_mass_mₑ": 9.7, "effective_density_of_valence_states_at_300_K_per_cm3": 7.5e+20, "valence_top_at": "zone-boundary point k = (0.5, 0, 0.5)", "distance_to_the_next_valence_band_eV": 0.0}, "ground_state": {"method": "r²SCAN", "program": "dft", "energy_above_hull_meV_per_atom": 37, "magnetic_order": "none"}, "run_times": {"this_property": ["r²SCAN single point with band energies, 2 runs (12 atoms, 45 k-points): 20 s (bands at 36 k-points) and 30 s (bands at 67 k-points) on 4 vCPUs (Intel Xeon).", "r²SCAN single point with band energies, 4 runs (12 atoms, 45 k-points): from 17 s (bands at 194 k-points) to 52 s (bands at 320 k-points) on 16 vCPUs (Intel Xeon), summing to 2.0 min.", "BoltzTraP2, band interpolation and Boltzmann transport (12 atoms, 8 bands, 507 irreducible k-points): 15 s on 4 vCPUs (Intel Xeon).", "Together these used 36 vCPU-minutes."]}}